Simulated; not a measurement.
{"formula": "LaZnFeSnO6", "space_group": "Pc", "property": "band gap and magnetic moments under pressure", "method": {"name": "r²SCAN+U (U = 2.5 eV on Fe), from cells of slightly less and more volume with the shape and atoms relaxed, at 0 K", "program": "dft", "known_error": "In our tests of r²SCAN on nine mostly stiff crystals without moments, the gap's dE/d ln V was on average 1.0 eV from the measured one and its dE/dP 7 meV per GPa, though a soft crystal's error per GPa can be many times that, and those tests say nothing of a magnet's slopes."}, "notes": ["The slopes leave out spin–orbit coupling, which can change them.", "The remaining notes are on the crystal's structure and ground state.", "In our tests on oxides, the gap in r²SCAN with a U missed measured ones by 0.5 eV on average, and was about as often too wide as too narrow.", "r²SCAN+U can choose the wrong magnetic order, or give one to a crystal that really has none."], "caution": "Some of these results are doubtful; see the notes after them.", "values": {"gap_slope_with_pressure_meV_per_GPa": null, "gap_slope_with_log_volume_eV": null, "least_direct_gap_slope_with_log_volume_eV": null, "log_moment_slope_with_log_volume": 0.05, "hydrostatic_bulk_modulus_GPa": 137}, "structure": {"cell": {"a": 5.435, "b": 5.812, "c": 9.509, "beta": 124.7}, "sites": [["La", "2a", 0, 0.1948, 0], ["Zn", "2a", 0.4967, 0.1426, 0.4953], ["Fe", "2a", 0.7396, 0.2781, 0.2526], ["Sn", "2a", 0.2272, 0.2753, 0.7436], ["O", "2a", 0.0845, 0.0501, 0.3012], ["O", "2a", 0.3831, 0.4354, 0.2058], ["O", "2a", 0.4734, 0.0683, 0.6909], ["O", "2a", 0.5629, 0.2318, 0.0017], ["O", "2a", 0.8482, 0.2219, 0.4964], ["O", "2a", 0.9741, 0.455, 0.7988]], "relaxed_in": "r²SCAN+U (U = 2.5 eV on Fe)", "starting_structure": "a calculated one from the Alexandria database"}, "ground_state": {"method": "r²SCAN+U", "program": "dft", "energy_above_hull_meV_per_atom": 120, "band_gap_eV": 2.89, "band_gap_with_spin_orbit_eV": 2.87, "magnetic_order": "antiferromagnetic"}, "notes_on_the_results": {"notes": ["With 2% less and more volume (steps of 0.02 in ln V), and the shape and atoms relaxed, in the same magnetic order, the pressure changes by +2.95 and −2.53 GPa, which is a bulk modulus of 137 GPa. Each 1% of volume changes a by 0.20%, b by 0.72% and c by 0.10%, and the angles too.", "The r²SCAN+U gap changes by +2 meV when squeezed and by −12 meV when stretched. Those make no single slope. The squeezed side alone gives a dE/d ln V of −0.12 eV and the stretched side −0.60, and neither counts as a result.", "The least direct gap changes by +9 meV when squeezed and by −35 meV when stretched. Those make no single slope. The squeezed side alone gives a dE/d ln V of −0.44 eV and the stretched side −1.74, and neither counts as a result.", "The integral of the spin density's size, which is 0.49 μB per atom, changes by −0.10% when squeezed and by +0.10% when stretched, so d ln m/d ln V is 0.05."]}, "run_times": {"this_property": ["r²SCAN+U relaxation in a fixed cell, 9 runs (40 atoms, 100 k-points, spin-polarised): from 74 s to 4.4 min (both of those: 5 steps) on 16 vCPUs, summing to 28 min.", "r²SCAN+U single point with band energies, 3 runs (40 atoms, 100 k-points, bands at 38 k-points, spin-polarised): 87 s to 2.5 min each on 16 vCPUs (Intel Xeon), summing to 6.4 min.", "Together these used 9.1 vCPU-hours."]}}